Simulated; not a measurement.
{"property": "capture of carriers at a defect's level", "host": "4H-SiC", "formula": "SiC", "space_group": "P6_3mc", "defect": "Cu on a site of Si", "symbol": "Cu_Si", "level": "(0/-1)", "lies_on": "the hexagonal site of Si", "series": ["Capture at the levels of Cu_Si in 4H-SiC", "Capture at the (0/-1) level of Cu_Si in 4H-SiC, alone and with a neighbouring defect", "Capture at the (0/-1) level of defects on a site of Si in 4H-SiC", "Capture at the (0/-1) level of Cu on a group-IV site, in several hosts"], "method": "Every value is calculated by DFT, and not measured, in our plane-wave PAW DFT code. Each is under its method's name: the screened hybrid HSE06; DD-r²SCAN, which is r²SCAN with a share of 1/ε∞ = 0.151 of unscreened exact exchange; the middle-range hybrid HISS; or plain r²SCAN, whose gap is too narrow. The cell has 160 sites, on r²SCAN's lattice, with a shifted 2×2×2 k-mesh and smooth cutoffs centred on 390 eV (HSE06 and HISS) and 450 eV (DD-r²SCAN and r²SCAN). Each charge's start came from a search of many sites, shapes and spins in r²SCAN and HSE06. HSE06 relaxed those starts. To find two states that a downhill path joins, one charge's structure is then given the other charge and relaxed. Each method relaxed both states at those spins, and followed each along the line through the minima, with closed shells kept unpolarised. Lower electronic states were searched for at both minima's structures, and not at the other points. The points take a looser SCF tolerance than the default, which moved a test's energy by under 0.2 meV. Where the carrier leaves its orbital on the defect, the difference of the two curves is extended as a straight line. Levels have Kumagai and Oba's correction (Phys. Rev. B 89, 195205), and count from that method's own band edges. The ions beyond the cell are added, as a second vibration that a point charge displaces, to the relaxation energies, Huang–Rhys factors, light, barriers and cross-sections. Cross-sections follow Alkauskas, Yan and Van de Walle (Phys. Rev. B 90, 075202), on each method's anharmonic curves. All take HSE06's electron–phonon coupling with the bands within 26 meV of the edge, uncorrected for the cell's charge, and a point charge's Sommerfeld factor at HSE06's harmonic mean mass. That analysis is by our own code. There is no spin–orbit coupling, dispersion term, vibrational entropy or narrowing of the gap by vibrations.", "lab_check": {"result": "This kind missed most of the marks that were set before it was compared with measurements. Only its levels passed. The figures are HSE06's, mostly for Si, Ge and GaN, and no gate oxide or silicon nitride was checked.", "levels": "Passed in HSE06 and DD-r²SCAN, and missed in the other two. 55 of 57 were found, and missed by 0.13 eV on average (10% of the gap), and by up to 0.67. DD-r²SCAN's missed by 0.13, HISS's by 0.18 and r²SCAN's by 0.28. Differences within a host missed by 0.14 eV, which is 90% of their mean size, though those over 0.2 eV had the right sign in 93% of pairs. The only three in oxides (Ga₂O₃ and ZnO) were all about 0.4 eV too shallow (34 to 71% of their depth). HSE06's gaps of GaN and AlN are 8% too narrow, and the other hybrids' 5 to 16% too wide. Oxides' gaps may be further off.", "relaxation_energies": "Missed. 20 were too large by 0.17 eV on average (53% of the measured mean), as an offset and not a factor, and the other hybrids' were larger still. In GaN about 0.07 eV of that comes from how the measured ones are defined. Changes within a host were good to 28%, and those over 0.1 eV had the right sign in 96% of pairs. Ten phonon energies were 37% too low, largely as they leave out the ions beyond the cell.", "light": "Missed. All 16 energies were too low, by 0.45 eV on average (17%; DD-r²SCAN's missed by 12% and HISS's by 11%) and by up to 1.3 in ZnO, though changes over 0.2 eV within a host all had the right sign. Ten widths in GaN were within 11% on average, but their order was unreliable.", "cross_sections": "Missed badly. 30 of 44 got a value. The 16 that release under three times their relaxation energy were off by a median factor of 10, and by up to 10⁵. The other 14 were off by a median factor of about 6,000, and by up to 10¹⁰ or more, nearly all too low, as were all 7 at attractive centres.", "barriers": "Missed. The cross-sections' own had a value for only 11, which missed by 0.02 eV on average, or as much as their size. Of the 16 classical barriers on the curves, 8 were under 0.1 eV, and the rest were 0.12 to 2.3 eV. So a high barrier or a small cross-section here doesn't show that the real capture is slow."}, "known_error": "A random sample, of 69 levels of 25 defects, was repeated in HSE06 in a cell about twice as large, at one k-point. In gaps over 2 eV the levels moved by 0.3% of the gap on average, the relaxation energies by 1.5% of their mean and the barriers by 5% of theirs. In narrower gaps those were 1.3%, 7% and 27%, the last mostly in a few cases. Cross-sections typically moved under twofold, but at worst by over 10⁵ (in Ge). By the later, fuller set of those repeats, about one in nine distances between the minima, and one in seven Huang–Rhys factors, moved by 10% or more. Searching 26 crossings in all coordinates changed their barriers by about 20% of their mean, and lowered 5 by over 0.1 eV. In a small cell, VASP's HSE06 repeated 172 sums of the two relaxation energies to 0.3% of their mean in the wider gaps, and to 0.5% in the narrower. In one more it ended in another electronic state, and was 55% higher. A barrier that rests on an extended curve is rough. Searching 47 defects again, with three times the random moves, found a state that was over 0.1 eV lower at 5 of their 154 stable charges (3%), all in oxides.", "definitions": "Q is the mass-weighted distance along the straight line from the higher charge's minimum (x = 0) to the lower's (x = 1). A charge's relaxation energy is its energy at the other's structure above its own minimum. Its phonon energy is from the cell's curvature along Q about that minimum, and its Huang–Rhys factor counts the phonons in its relaxation. A barrier on the curves is the least classical energy at which the two states meet, with the carrier at its band's edge. Tunnelling or a crossing off the line can make a real activation energy far lower, and a repulsive centre's field adds to it. Marcus's is (released − λ)²/4λ, for the mean relaxation energy λ, where the two are within twofold. A capture is inverted if it releases more than the final charge's relaxation energy. Light's energies are vertical ones, between the level and that band's edge. They're given where they lie in the gap and both charges keep the carrier on the defect, and don't show that it glows. A width is at half height, for a Gaussian. It takes one vibration along the line for all those in the cell, and so is narrower than they would give wherever soft and stiff ones both take part. A cross-section is for direct capture by many phonons alone, into one final structure, and is the coefficient over √(3kT/m), with the density-of-states mass. It leaves out capture through excited or hydrogen-like states, other vibrations, Auger capture and light, so a real one can be far larger. The carrier is taken to be in its band, though many oxides trap holes by themselves. A host's atom between the sites, with an empty site beside it, has sometimes just swung aside by about 1 Å, with its bonds whole. A small v is a vacancy.", "band_gap_eV": {"HSE06": 3.14, "DD-r²SCAN": 3.5, "HISS": 3.68, "r²SCAN": 2.61}, "level_above_valence_band_eV": {"HSE06": 1.24, "DD-r²SCAN": 1.4, "HISS": 1.52, "r²SCAN": 0.97}, "distance_between_the_minima_u½Å": {"HSE06": 0.8, "DD-r²SCAN": 0.79, "HISS": 0.82, "r²SCAN": 0.74}, "longest_move_of_an_atom_Å": {"HSE06": 0.06, "DD-r²SCAN": 0.06, "HISS": 0.06, "r²SCAN": 0.06}, "part_of_each_relaxation_energy_from_ions_beyond_the_cell_eV": 0.09, "states": [{"charge": 0, "net_spin_μB": 3, "structure_in_HSE06": "One Cu lies on a 4-fold site of Si, with 4 C at 2.01 to 2.02 Å.", "relaxation_energy_eV": {"HSE06": 0.27, "DD-r²SCAN": 0.27, "HISS": 0.29, "r²SCAN": 0.24}, "phonon_energy_meV": {"HSE06": 48, "DD-r²SCAN": 49, "HISS": 50, "r²SCAN": 48}, "Huang_Rhys_factor": {"HSE06": 4.5, "DD-r²SCAN": 4.5, "HISS": 4.8, "r²SCAN": 3.9}}, {"charge": -1, "net_spin_μB": 2, "structure_in_HSE06": "One Cu lies on a 4-fold site of Si, with 4 C at 2.00 to 2.02 Å.", "relaxation_energy_eV": {"HSE06": 0.27, "DD-r²SCAN": 0.28, "HISS": 0.3, "r²SCAN": 0.25}, "phonon_energy_meV": {"HSE06": 50, "DD-r²SCAN": 51, "HISS": 52, "r²SCAN": 50}, "Huang_Rhys_factor": {"HSE06": 4.4, "DD-r²SCAN": 4.4, "HISS": 4.8, "r²SCAN": 3.9}}], "electron_capture": {"reaction": "Cu_Si(0) + e⁻ → Cu_Si(-1)", "centre": "neutral", "energy_released_eV": {"HSE06": 1.9, "DD-r²SCAN": 2.11, "HISS": 2.16, "r²SCAN": 1.64}, "barrier_rests_on_an_extended_curve_in": "HSE06, DD-r²SCAN, HISS and r²SCAN", "barrier_on_the_curves_eV": {"DD-r²SCAN": "over 2.5", "HISS": "over 2.5"}, "Marcus's_barrier_eV": {"HSE06": 2.46, "DD-r²SCAN": "over 2.5", "HISS": "over 2.5", "r²SCAN": 1.97}, "emitted_light_eV": {"HSE06": 1.63, "DD-r²SCAN": 1.83, "HISS": 1.86, "r²SCAN": 1.39}, "its_width_at_0_K_eV": {"HSE06": 0.33, "DD-r²SCAN": 0.34, "HISS": 0.35, "r²SCAN": 0.32}, "absorbed_light_that_frees_the_carrier_eV": {"HSE06": 2.17, "DD-r²SCAN": 2.38, "HISS": 2.46, "r²SCAN": 1.88}, "doubts_on_the_cross_section": "In HSE06 the capture releases over three times its relaxation energy, where one vibration gives far too little, and other routes usually take over.", "direct_multiphonon_cross_section_at_300_K_cm²": {"HSE06": "under 1e-24", "DD-r²SCAN": "under 1e-24", "HISS": "under 1e-24", "r²SCAN": 1e-23}, "in_HSE06": {"coupling_eV_per_u½Å": 0.029, "coupling_taken_at": "Cu_Si(-1)", "Sommerfeld_factor_at_300_K": 1.0}}, "hole_capture": {"reaction": "Cu_Si(-1) + h⁺ → Cu_Si(0)", "centre": "attractive", "energy_released_eV": {"HSE06": 1.24, "DD-r²SCAN": 1.4, "HISS": 1.52, "r²SCAN": 0.97}, "Marcus's_barrier_eV": {"HSE06": 0.86, "DD-r²SCAN": 1.14, "HISS": 1.25, "r²SCAN": 0.53}, "emitted_light_eV": {"HSE06": 0.97, "DD-r²SCAN": 1.12, "HISS": 1.22, "r²SCAN": 0.73}, "its_width_at_0_K_eV": {"HSE06": 0.33, "DD-r²SCAN": 0.33, "HISS": 0.34, "r²SCAN": 0.32}, "absorbed_light_that_frees_the_carrier_eV": {"HSE06": 1.51, "DD-r²SCAN": 1.67, "HISS": 1.82, "r²SCAN": 1.22}, "doubts_on_the_cross_section": "In HSE06 the capture releases over three times its relaxation energy, where one vibration gives far too little, and other routes usually take over. The coupling along the line is very weak, as it is where symmetry forbids it, so other vibrations, or a band just past the edge, may carry the capture. An attractive centre often captures much faster through its hydrogen-like states.", "direct_multiphonon_cross_section_at_300_K_cm²": {"HSE06": 1e-21, "DD-r²SCAN": 6.9e-23, "HISS": 2e-23, "r²SCAN": 3.1e-20}, "its_range_among_the_hybrids_in_decades": 1.7, "in_HSE06": {"coupling_eV_per_u½Å": 0.0019, "coupling_taken_at": "Cu_Si(-1)", "Sommerfeld_factor_at_300_K": 13.0, "coefficient_at_300_K_cm³_per_s": 9.2e-15, "cross_section_cm²": {"150 K": 1e-21, "450 K": 1.7e-21}, "its_activation_energy_near_300_K_eV": 0.02}}, "agreement_between_methods": {"the_level_lies": {"in the gap's lower half": "HSE06, DD-r²SCAN, HISS and r²SCAN"}, "the_lower_barrier_on_the_curves_is": {"the hole's": "HSE06, DD-r²SCAN, HISS and r²SCAN"}, "the_electron's_capture_is": {"inverted": "HSE06, DD-r²SCAN, HISS and r²SCAN"}, "the_hole's_capture_is": {"inverted": "HSE06, DD-r²SCAN, HISS and r²SCAN"}, "range_of_λ_among_the_hybrids_as_percent_of_its_mean": 10}, "atoms_in_HSE06": {"orbital_that_takes_the_carrier": "By Löwdin's projections at x = 0.5 and one k-point, which can make like atoms differ, it has 39% on C4 (mostly p), 20% on Cu1 (mostly d), 6% on C1 (mostly p) and 6% on C3 (mostly p), and 5% on the half of the atoms that is furthest from the defect.", "bonds_and_near_distances_that_change_most_Å_from_0_to_-1": ["C4–Si6 1.862 → 1.820", "C4–Si5 1.862 → 1.821", "Si4–C4 1.862 → 1.821", "Si1–C3 1.866 → 1.838", "Si3–C1 1.866 → 1.838", "Si2–C2 1.866 → 1.839"], "columns": "atom | place at x = 0, in Å from the defect's middle | move to x = 1, in Å | moments at x = 0 and 1, in μB | Bader charges likewise", "nearest_atoms": ["Cu1 | 0.00 0.00 0.00 | 0.00 0.00 0.06 | 0.73 0.63 | 0.63 0.64", "C1 | 0.00 1.90 -0.67 | 0.00 -0.02 -0.02 | 0.32 0.25 | -2.37 -2.45", "C2 | 1.64 -0.95 -0.67 | -0.02 0.01 -0.02 | 0.32 0.25 | -2.37 -2.44", "C3 | -1.64 -0.95 -0.67 | 0.02 0.01 -0.03 | 0.32 0.24 | -2.37 -2.45", "C4 | 0.00 0.00 2.02 | 0.00 0.00 0.04 | 0.32 0.03 | -2.36 -2.67", "Si1 | -1.54 -0.89 -2.53 | 0.00 0.00 0.00 | 0.04 0.02 | 2.87 2.88", "Si2 | 1.54 -0.89 -2.53 | 0.00 0.00 0.00 | 0.04 0.02 | 2.87 2.88", "Si3 | 0.00 1.78 -2.53 | 0.00 0.00 0.00 | 0.04 0.02 | 2.87 2.88", "Si4 | -1.55 -0.90 2.53 | 0.03 0.02 0.02 | 0.04 0.01 | 2.87 2.87", "Si5 | 0.00 1.79 2.53 | 0.00 -0.04 0.02 | 0.04 0.01 | 2.87 2.87", "Si6 | 1.55 -0.90 2.53 | -0.03 0.02 0.02 | 0.04 0.01 | 2.87 2.87"]}, "curves_in_HSE06": {"columns": "x | Q in u½Å | the cell's energy in eV above its own minimum, of Cu_Si(0) | of Cu_Si(-1). Brackets mark a point that the curve leaves out, as one charge's electrons are changing their state there or before it, and a dash one that wasn't obtained.", "points": ["-4.01 | -3.20 | 2.587 | –", "-2.90 | -2.31 | 1.390 | –", "-1.87 | -1.49 | 0.592 | –", "-0.89 | -0.71 | 0.136 | (0.486)", "0.00 | 0.00 | 0.000 | 0.186", "0.25 | 0.20 | 0.011 | 0.105", "0.50 | 0.40 | 0.044 | 0.047", "0.75 | 0.60 | 0.100 | 0.012", "1.00 | 0.80 | 0.179 | 0.000", "1.86 | 1.48 | 0.629 | 0.145", "2.74 | 2.19 | 1.388 | 0.609", "3.62 | 2.89 | 2.443 | 1.409", "4.52 | 3.61 | (3.754) | 2.610"]}, "host_crystal": {"primitive_cell_Å": ["3.0779 0.0000 0.0000", "-1.5390 2.6655 0.0000", "0.0000 0.0000 10.0772"], "supercell_matrix": [[0, 4, 0], [2, -1, -1], [-5, -2, 0]], "nearest_image_Å": 12.3, "means_over_directions_in_r²SCAN": {"optical_permittivity": 6.64, "static_permittivity": 10.0, "mean_longitudinal_optical_phonon_meV": 121}, "masses_of_one_band_and_valley_in_HSE06": {"electron": {"density_of_states": 0.35, "harmonic_mean": 0.34}, "hole": {"density_of_states": 1.6, "harmonic_mean": 0.68}}}, "run_times": ["HSE06 relaxation and search for lower electronic states in our DFT code, 3 runs (160 atoms): 23 to 38 s each on one H100.", "HSE06 in our DFT code: both charges' relaxations, the points of both curves, and the searches for lower electronic states (160 atoms): 257 s on one H100.", "HSE06 relaxation of the perfect supercell, and band edges in the primitive cell, in our DFT code (160 atoms): 12 s on one H200.", "HSE06 electron–phonon couplings with the band edges in our DFT code (160 atoms): 80 s on one H100.", "DD-r²SCAN in our DFT code: both charges' relaxations, the points of both curves, and the searches for lower electronic states (160 atoms): 330 s on one H100.", "DD-r²SCAN relaxation of the perfect supercell, and band edges in the primitive cell, in our DFT code (160 atoms): 13 s on one H200.", "HISS in our DFT code: both charges' relaxations, the points of both curves, and the searches for lower electronic states (160 atoms): 306 s on one H100.", "HISS relaxation of the perfect supercell, and band edges in the primitive cell, in our DFT code (160 atoms): 33 s on one H200.", "r²SCAN in our DFT code: both charges' relaxations, the points of both curves, and the searches for lower electronic states (160 atoms): 3,438 s on 32 vCPUs (Intel Xeon).", "r²SCAN relaxation of the perfect supercell, and band edges in the primitive cell, in our DFT code (160 atoms): 23 s on 32 vCPUs (AMD EPYC)."]}